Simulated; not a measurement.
{"formula": "BaSrPtZn", "space_group": "R3m", "property": "electric field gradients and quadrupole couplings", "method": {"name": "r²SCAN+rVV10", "program": "dft", "known_error": "These runs use's own PAW data, which differ from the ground state's."}, "notes": ["The gradients are for atoms at rest. Vzz is the tensor's principal value of largest size. A coupling is the size of eQVzz/h, for the isotope's tabulated quadrupole moment Q (Stone, IAEA, INDC(NDS)-0833, 2021).", "Spin–orbit coupling is left out, which can move the gradients at and beside Pt. In our tests it moved some heavy elements' by next to nothing, and Bi's in Bi₂Se₃ by over half.", "We haven't compared a gradient at Pt with measurement, so the known error doesn't cover it."], "caution": "Some of these results are doubtful; see the notes after them.", "structure": {"cell": {"a": 4.448, "c": 24.204}, "sites": [["Ba", "3a", 0, 0, 0], ["Sr", "3a", 0, 0, 0.1686], ["Pt", "3a", 0, 0, 0.7548], ["Zn", "3a", 0, 0, 0.4219]], "relaxed_in": "r²SCAN+rVV10", "starting_structure": "a calculated one from the Alexandria database"}, "values": {"sites": {"Ba": {"Vzz_1e21_V_per_m2": -5.68, "asymmetry": 0.0, "isotope": "137Ba", "quadrupole_coupling_size_MHz": 32.4, "highest_NQR_line_MHz": 16.2}, "Sr": {"Vzz_1e21_V_per_m2": -0.66, "asymmetry": 0.0, "isotope": "87Sr", "quadrupole_coupling_size_MHz": 4.86, "highest_NQR_line_MHz": 0.811}, "Pt": {"Vzz_1e21_V_per_m2": 21.2, "asymmetry": 0.0, "Vzz_axis": "along c"}, "Zn": {"Vzz_1e21_V_per_m2": 9.12, "asymmetry": 0.0, "isotope": "67Zn", "quadrupole_coupling_size_MHz": 26.9, "highest_NQR_line_MHz": 8.07}}}, "ground_state": {"method": "r²SCAN+rVV10", "program": "dft", "energy_above_hull_meV_per_atom": 0, "magnetic_order": "none"}, "notes_on_the_results": {"notes": ["By Löwdin's projections in the DFT code, Pt's d orbitals hold 9.27 electrons, and dxy + dx²−y² − (dxz + dyz)/2 − dz² is 0.00, with z along the axis of Vzz. These counts move charge from anions to cations, so they compare only between sites with like neighbours, and to about 0.03 electron. A positive imbalance makes Vzz more positive, but uneven p orbitals, which aren't counted, often outweigh it.", "The gradient at Pt is what is left of large parts that cancel.", "At Ba, Sr and Zn, a coarser mesh of k-points may change the gradient by up to a quarter, or by 0.04 × 10²¹ V/m² where it is small."]}, "run_times": {"this_property": ["r²SCAN+rVV10 single point with electric field gradients (4 atoms, 8,000 k-points): 1.9 min on 4 vCPUs (Intel Xeon).", "r²SCAN+rVV10 single point with electric field gradients on a coarser k-mesh as a check (4 atoms, 2,916 k-points): 42 s on 4 vCPUs (Intel Xeon).", "r²SCAN+rVV10 single point (4 atoms, 1,728 k-points): 50 s on 4 vCPUs (AMD EPYC).", "Together these used 14 vCPU-minutes."]}}